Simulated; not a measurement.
{"series": "Ge on the Si site of amorphous SiO₂ in a stack of SiO₂ on strained Si₀.₇₅Ge₀.₂₅(110), by its depth at interface 1, strained Si₀.₇₅Ge₀.₂₅(110) under SiO₂", "what_changes": "its depth, and with it the local bonds and strain, and the potential of any built-in field, which in a glass is an accident of this small cell", "about": "These values are gathered from the members' own records, and the series may have further members that aren't given here. A pair of members is compared in the methods that have both. The methods disagree on it if two put it in opposite orders, each by more than any stated margin, and it's otherwise too close to tell if one is within that margin. Signs are counted likewise. A percentage is null where the mean size is within the margin. Agreement between methods doesn't show that they're right.", "quantities": [{"quantity": "the formation energy of charge 0, in eV, with atoms exchanged with their elements", "methods_and_checks": ["Plane-wave PAW DFT, with waves that fade out about a cutoff of 510 eV and end at 561, the one k-point (¼, ¼, ¼) and 0.01 eV of Gaussian smearing. The meta-GGA r²SCAN and the screened hybrid HSE06 each relaxed all the atoms, at a fixed lattice. Each cell is a periodic stack of 200 to 350 atoms or so, and a charge's images are corrected for in a model of layered dielectrics. Each charge has the lowest form that a search found near that site with the charge kept at the defect. Where a level lies outside the stack's gap, one of its charges is only metastable, and may lie several eV over a form that gives its carrier to the bands. A layer's band edges are calculated apart, in the same functional on a k-mesh, and lined up by the potential at its inner atoms. They are the bulk material's, and lack a thin layer's confinement, though a monolayer's are those of the lone sheet. A crystal's have r²SCAN's shift from spin–orbit coupling, which nothing else has, and a glass's lie in the tails of its bands. Against 10 measured levels of dangling bonds at Si and SiC under SiO₂, HSE06 was 0.58 eV off on average (28% of the gap). That failed our check, as it did no better between like cases than predicting no change. On Si its +1/0 levels were on average 0.31 eV too low (28%), and its 0/−1 levels 0.13 eV too high (12%). On SiC those of a C adatom over a second-layer C, which may not be the measured centre, were 2.01 eV too high (62%). Against 46 measured levels of main-group defects in bulk crystals, placed in the middle of such stacks' channels, HSE06 gave a value for 43, and was 0.13 eV off on average (7% of the gap). That missed our marks, but beat predicting no change between like cases. Against 24 measured levels of transition metals placed likewise, HSE06 was 0.18 eV off on average (13% of the gap). That passed our check. Against 9 measured levels in insulators, which are less surely assigned, HSE06 gave a value for 7, and was 0.54 eV off on average (8% of the insulator's calculated gap), mostly too low. That missed our marks, but beat predicting no change between like cases. Against 36 measured valence offsets at insulators, HSE06 was 0.73 eV off on average (36% of their size), mostly too low. That missed our marks, but beat predicting no change between like cases. HSE06's isotropic hyperfine couplings were a median of 22% from 9 measured ones. That missed our marks, but beat predicting no change between like cases."], "members": [{"member": "0.6 Å into the amorphous SiO₂ from interface 1, strained Si₀.₇₅Ge₀.₂₅(110) under SiO₂ (at Si137, which was bonded to four O)", "HSE06": 3.08, "HISS": 3.31, "r²SCAN": 3.1}, {"member": "1.1 Å into the amorphous SiO₂ from interface 1, strained Si₀.₇₅Ge₀.₂₅(110) under SiO₂ (at Si155, which was bonded to four O)", "HSE06": 3.76, "HISS": 4.0, "r²SCAN": 3.77}, {"member": "2.0 Å into the amorphous SiO₂ from interface 1, strained Si₀.₇₅Ge₀.₂₅(110) under SiO₂ (at Si142, which was bonded to four O)", "HSE06": 3.52, "HISS": 3.7, "r²SCAN": 3.55}, {"member": "5.0 Å into the amorphous SiO₂ from interface 1, strained Si₀.₇₅Ge₀.₂₅(110) under SiO₂ (at Si138, which was bonded to four O)", "HSE06": 3.78, "HISS": 3.96, "r²SCAN": 3.9}], "agreement": {"margin": 0.05, "all methods": {"on_each_member's_sign": {"agree": 4, "disagree": 0}, "on_each_pair's_order": {"agree": 5, "disagree": 0, "too_close_to_tell": 1}}, "HISS against HSE06": {"on_each_member's_sign": {"agree": 4, "disagree": 0}, "on_each_pair's_order": {"agree": 5, "disagree": 0, "too_close_to_tell": 1}, "mean_difference": 0.208, "mean_absolute_difference_as_percent_of_the_mean_size": 5.9, "mean_absolute_difference_in_changes_between_members_as_percent_of_their_mean_size": 9.8}, "r²SCAN against HSE06": {"on_each_member's_sign": {"agree": 4, "disagree": 0}, "on_each_pair's_order": {"agree": 5, "disagree": 0, "too_close_to_tell": 1}, "mean_difference": 0.045, "mean_absolute_difference_as_percent_of_the_mean_size": 1.3, "mean_absolute_difference_in_changes_between_members_as_percent_of_their_mean_size": 14.5}}}]}